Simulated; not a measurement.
{"formula": "Pd2Zn2In", "space_group": "P4/mbm", "property": "plasma frequency and Fermi velocity", "method": {"name": "r²SCAN", "program": "The DFT code and BoltzTraP2 26.3.1", "known_error": "In our tests on 28 metals, its plasma frequencies missed the measured ones by 13% in the median and were mostly too high, most of all in the magnets Fe and FeSn, at 1.7 and 2.6 times the measured."}, "notes": ["BoltzTraP2 interpolated the bands from 330 irreducible k-points. The sums over the Fermi surface are at 300 K, without spin–orbit coupling. The plasma frequency is Drude's, unscreened. All electrons are taken to have one mean free path λ, which isn't calculated. Correlations that make electrons heavier are left out."], "structure": {"cell": {"a": 7.247, "c": 2.976}, "sites": [["Pd", "4g", 0.1701, 0.6701, 0], ["Zn", "4h", 0.3754, 0.8754, 0.5], ["In", "2b", 0, 0, 0.5]], "relaxed_in": "r²SCAN", "starting_structure": "a calculated one from the Alexandria database"}, "values": {"plasma_frequency_eV": 6.13, "rms_fermi_velocity_1e5_m_per_s": 8.48, "resistivity_times_mean_free_path_1e-16_ohm_m2": 12.5, "lowest_plasma_frequency_eV": 5.46, "highest_plasma_frequency_eV": 6.44, "resistivity_times_mean_free_path_along_best_axis_1e-16_ohm_m2": 12.4, "resistivity_times_mean_free_path_along_worst_axis_1e-16_ohm_m2": 12.6}, "ground_state": {"method": "r²SCAN", "program": "dft", "energy_above_hull_meV_per_atom": 90, "magnetic_order": "none"}, "notes_on_the_results": {"notes": ["The plasma frequency is 6.44 eV in the ab plane and 5.46 along c, with a root mean square of 6.13. On their own k-mesh, these sums have 0.31 states per eV and atom at the Fermi level.", "The resistivity times λ is 12.4 × 10⁻¹⁶ Ω m² in the ab plane and 12.6 along c, with a harmonic mean of 12.5."]}, "run_times": {"this_property": ["r²SCAN single point with band energies (10 atoms, 288 k-points, bands at 60 k-points): 22 s on 4 vCPUs (Intel Xeon).", "r²SCAN single point with band energies, 4 runs (10 atoms, 288 k-points): from 7 s (bands at 147 k-points) to 24 s (bands at 320 k-points) on 16 vCPUs (Intel Xeon), summing to 56 s.", "BoltzTraP2, band interpolation and Boltzmann transport, 3 runs (10 atoms): from 7 s (5 bands, 60 irreducible k-points) to 10 s (6 bands, 330 irreducible k-points) on 4 vCPUs (AMD EPYC), summing to 26 s.", "Together these used 18 vCPU-minutes."]}}